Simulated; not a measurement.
{"series": "Ions by the loss of F from the trifluorovinyl compounds C2F3X, in the gas", "what_changes": "the group X", "about": "These values are gathered from the members' own records, and the series may have further members that aren't given here. A pair of members is compared in the methods that have both. The methods disagree on it if two put it in opposite orders, each by more than any stated margin, and it's otherwise too close to tell if one is within that margin. Signs are counted likewise. A percentage is null where the mean size is within the margin. Agreement between methods doesn't show that they're right.", "quantities": [{"quantity": "the threshold at 0 K of dissociative attachment, with the electron on what is lost, in eV", "methods_and_checks": ["A threshold is the least energy that an electron has to bring for the parts at rest, with no barrier or resonance calculated, and a negative one means that the step gives out energy. Single points in PySCF, in a triple-zeta basis with diffuse functions (quadruple zeta for CCSD(T)), on ωB97X-D3(BJ) structures, with a shared spin–orbit shift and, unless the value is vertical, zero-point energy. A member may never have been made. Each ion has the lowest form that any start reached. Other isomers weren't searched for, and may lie lower. Thresholds of attachment aren't checked against measurements."], "members": [{"member": "e⁻ + C2HF3 → CF2=CH + F⁻", "ωB97M-V": 1.85, "PBE0-D3(BJ)": 1.85, "r²SCAN-D4": 1.7, "B2GP-PLYP-D3(BJ)": 1.72, "CCSD(T)": 1.77}, {"member": "e⁻ + C2HF3 → CHF=CF + F⁻", "ωB97M-V": 2.21, "PBE0-D3(BJ)": 2.18, "r²SCAN-D4": 2.06, "B2GP-PLYP-D3(BJ)": 2.06, "CCSD(T)": 2.11}, {"member": "e⁻ + C2F4 → C2F3 + F⁻", "ωB97M-V": 2.16, "PBE0-D3(BJ)": 2.13, "r²SCAN-D4": 2.02, "B2GP-PLYP-D3(BJ)": 2.02, "CCSD(T)": 2.07}, {"member": "e⁻ + C2F3Cl → CF2CCl + F⁻", "ωB97M-V": 1.78, "PBE0-D3(BJ)": 1.73, "r²SCAN-D4": 1.62, "B2GP-PLYP-D3(BJ)": 1.63, "CCSD(T)": 1.69}, {"member": "e⁻ + C2F3Cl → CFClCF + F⁻", "ωB97M-V": 2.16, "PBE0-D3(BJ)": 2.12, "r²SCAN-D4": 2.01, "B2GP-PLYP-D3(BJ)": 2.02, "CCSD(T)": 2.06}, {"member": "e⁻ + C2F3Br → CF2CBr + F⁻", "ωB97M-V": 1.73, "PBE0-D3(BJ)": 1.69, "r²SCAN-D4": 1.58, "B2GP-PLYP-D3(BJ)": 1.58, "CCSD(T)": 1.63}, {"member": "e⁻ + C2F3Br → CFBrCF + F⁻", "ωB97M-V": 2.13, "PBE0-D3(BJ)": 2.09, "r²SCAN-D4": 1.98, "B2GP-PLYP-D3(BJ)": 1.99, "CCSD(T)": 2.04}, {"member": "e⁻ + C2F3I → CF2CI + F⁻", "ωB97M-V": 1.63, "PBE0-D3(BJ)": 1.59, "r²SCAN-D4": 1.47, "B2GP-PLYP-D3(BJ)": 1.48, "CCSD(T)": 1.51}, {"member": "e⁻ + C2F3I → CFICF + F⁻", "ωB97M-V": 2.11, "PBE0-D3(BJ)": 2.07, "r²SCAN-D4": 1.95, "B2GP-PLYP-D3(BJ)": 1.97, "CCSD(T)": 2.01}, {"member": "e⁻ + C3F6 → CF2CFCF2 + F⁻", "ωB97M-V": 1.71, "PBE0-D3(BJ)": 1.58, "r²SCAN-D4": 1.53, "B2GP-PLYP-D3(BJ)": 1.64, "CCSD(T)": 1.77}, {"member": "e⁻ + C3F6 → CF3CCF2 + F⁻", "ωB97M-V": 1.83, "PBE0-D3(BJ)": 1.79, "r²SCAN-D4": 1.67, "B2GP-PLYP-D3(BJ)": 1.69, "CCSD(T)": 1.76}, {"member": "e⁻ + C3F6 → CF3CFCF + F⁻", "ωB97M-V": 2.15, "PBE0-D3(BJ)": 2.11, "r²SCAN-D4": 2.01, "B2GP-PLYP-D3(BJ)": 2.0, "CCSD(T)": 2.05}, {"member": "e⁻ + CF3OCF=CF2 → CF2OCFCF2 + F⁻", "ωB97M-V": 2.16, "PBE0-D3(BJ)": 2.07, "r²SCAN-D4": 2.02, "B2GP-PLYP-D3(BJ)": 1.97, "CCSD(T)": 2.12}, {"member": "e⁻ + CF3OCF=CF2 → CF3OCCF2 + F⁻", "ωB97M-V": 1.98, "PBE0-D3(BJ)": 1.94, "r²SCAN-D4": 1.84, "B2GP-PLYP-D3(BJ)": 1.84, "CCSD(T)": 1.89}, {"member": "e⁻ + CF3OCF=CF2 → CF3OCFCF + F⁻", "ωB97M-V": 2.2, "PBE0-D3(BJ)": 2.16, "r²SCAN-D4": 2.05, "B2GP-PLYP-D3(BJ)": 2.05, "CCSD(T)": 2.1}], "agreement": {"margin": 0.05, "all methods": {"on_each_member's_sign": {"agree": 15, "disagree": 0}, "on_each_pair's_order": {"agree": 73, "disagree": 2, "too_close_to_tell": 30}}, "PBE0-D3(BJ) against ωB97M-V": {"on_each_member's_sign": {"agree": 15, "disagree": 0}, "on_each_pair's_order": {"agree": 77, "disagree": 0, "too_close_to_tell": 28}, "mean_difference": -0.046, "mean_absolute_difference_as_percent_of_the_mean_size": 2.3, "mean_absolute_difference_in_changes_between_members_as_percent_of_their_mean_size": 11.0}, "r²SCAN-D4 against ωB97M-V": {"on_each_member's_sign": {"agree": 15, "disagree": 0}, "on_each_pair's_order": {"agree": 77, "disagree": 0, "too_close_to_tell": 28}, "mean_difference": -0.152, "mean_absolute_difference_as_percent_of_the_mean_size": 7.7, "mean_absolute_difference_in_changes_between_members_as_percent_of_their_mean_size": 4.9}, "B2GP-PLYP-D3(BJ) against ωB97M-V": {"on_each_member's_sign": {"agree": 15, "disagree": 0}, "on_each_pair's_order": {"agree": 76, "disagree": 0, "too_close_to_tell": 29}, "mean_difference": -0.142, "mean_absolute_difference_as_percent_of_the_mean_size": 7.2, "mean_absolute_difference_in_changes_between_members_as_percent_of_their_mean_size": 8.9}, "CCSD(T) against ωB97M-V": {"on_each_member's_sign": {"agree": 15, "disagree": 0}, "on_each_pair's_order": {"agree": 75, "disagree": 1, "too_close_to_tell": 29}, "mean_difference": -0.0807, "mean_absolute_difference_as_percent_of_the_mean_size": 4.5, "mean_absolute_difference_in_changes_between_members_as_percent_of_their_mean_size": 15.4}}}, {"quantity": "the threshold at 0 K of dissociative ionisation, in eV", "methods_and_checks": ["A threshold is the least energy that an electron has to bring for the parts at rest, with no barrier or resonance calculated, and a negative one means that the step gives out energy. Single points in PySCF, in a triple-zeta basis with diffuse functions (quadruple zeta for CCSD(T)), on ωB97X-D3(BJ) structures, with a shared spin–orbit shift and, unless the value is vertical, zero-point energy. A member may never have been made. Each ion has the lowest form that any start reached. Other isomers weren't searched for, and may lie lower. The check that follows covers only the members that are marked as within it. On 16 measured thresholds of dissociative ionisation (of halomethanes, three hydrides and three carbonyls), ωB97M-V is off by a mean of 0.25 eV (2.1%), which passes the limit of 3% that was set beforehand, as do its trends."], "members": [{"member": "e⁻ + C2HF3 → CF2=CH⁺ + F + 2 e⁻", "note": "It's within the check. The singlet of CF2=CH⁺ lies too close to its triplet to be sure of its spin.", "ωB97M-V": 15.29, "PBE0-D3(BJ)": 15.17, "r²SCAN-D4": 15.03, "B2GP-PLYP-D3(BJ)": 15.25, "CCSD(T)": 15.43}, {"member": "e⁻ + C2HF3 → CHF=CF⁺ + F + 2 e⁻", "note": "It's within the check. The methods disagree on the spin of CHF=CF⁺: the triplet is lower in r²SCAN-D4, by up to 0.05 eV. The relaxed CHF=CF⁺ is taken as the singlet in every method.", "ωB97M-V": 15.16, "PBE0-D3(BJ)": 15.21, "r²SCAN-D4": 15.23, "B2GP-PLYP-D3(BJ)": 15.2, "CCSD(T)": 15.28}, {"member": "e⁻ + C2F4 → C2F3⁺ + F + 2 e⁻", "note": "It's within the check. The singlet of C2F3⁺ lies too close to its triplet to be sure of its spin.", "ωB97M-V": 15.37, "PBE0-D3(BJ)": 15.18, "r²SCAN-D4": 15.01, "B2GP-PLYP-D3(BJ)": 15.3, "CCSD(T)": 15.52}, {"member": "e⁻ + C2F3Cl → CF2CCl⁺ + F + 2 e⁻", "note": "It's within the check. The methods disagree on the spin of CF2CCl⁺: the triplet is lower in r²SCAN-D4, by up to 0.11 eV. The relaxed CF2CCl⁺ is taken as the singlet in every method.", "ωB97M-V": 14.41, "PBE0-D3(BJ)": 14.41, "r²SCAN-D4": 14.38, "B2GP-PLYP-D3(BJ)": 14.38, "CCSD(T)": 14.5}, {"member": "e⁻ + C2F3Cl → CFClCF⁺ + F + 2 e⁻", "note": "It's within the check. The singlet of CFClCF⁺ lies too close to its triplet to be sure of its spin.", "ωB97M-V": 15.09, "r²SCAN-D4": 14.72, "B2GP-PLYP-D3(BJ)": 15.01, "CCSD(T)": 15.24}, {"member": "e⁻ + C2F3Br → CF2CBr⁺ + F + 2 e⁻", "note": "It's within the check. The methods disagree on the spin of CF2CBr⁺: the triplet is lower in r²SCAN-D4, by up to 0.07 eV. The relaxed CF2CBr⁺ is taken as the singlet in every method.", "PBE0-D3(BJ)": 14.18, "r²SCAN-D4": 14.16, "B2GP-PLYP-D3(BJ)": 14.14, "CCSD(T)": 14.22}, {"member": "e⁻ + C2F3Br → CFBrCF⁺ (rearranged) + F + 2 e⁻", "note": "CFBrCF⁺ has 1 new C–Br contact at a bonding distance (2.01 Å). So this value isn't comparable with an intact ion's. The methods disagree on the spin of CFBrCF⁺: the triplet is lower in PBE0-D3(BJ) and r²SCAN-D4, by up to 0.27 eV. The relaxed CFBrCF⁺ is taken as the singlet in every method."}, {"member": "e⁻ + C2F3I → CF2CI⁺ + F + 2 e⁻", "note": "It's within the check.", "ωB97M-V": 13.76, "PBE0-D3(BJ)": 13.69, "r²SCAN-D4": 13.66, "B2GP-PLYP-D3(BJ)": 13.62, "CCSD(T)": 13.67}, {"member": "e⁻ + C2F3I → CFICF⁺ (rearranged) + F + 2 e⁻", "note": "CFICF⁺ has 1 new C–I contact at a bonding distance (2.17 Å). So this value isn't comparable with an intact ion's."}, {"member": "e⁻ + C3F6 → CF2CFCF2⁺ + F + 2 e⁻", "note": "It's within the check.", "ωB97M-V": 12.78, "PBE0-D3(BJ)": 12.63, "r²SCAN-D4": 12.59, "B2GP-PLYP-D3(BJ)": 12.73, "CCSD(T)": 12.96}, {"member": "e⁻ + C3F6 → CF3CCF2⁺ (rearranged) + F + 2 e⁻", "note": "CF3CCF2⁺ has 1 stretched or broken C–F bond (2.33 Å) and 1 new C–F contact at a bonding distance (1.32 Å). So this value isn't comparable with an intact ion's.", "ωB97M-V": 12.78, "PBE0-D3(BJ)": 12.63, "r²SCAN-D4": 12.59, "B2GP-PLYP-D3(BJ)": 12.73, "CCSD(T)": 12.96}, {"member": "e⁻ + C3F6 → CF3CFCF⁺ (rearranged) + F + 2 e⁻", "note": "CF3CFCF⁺ has 1 stretched or broken C–F bond (2.84 Å) and 1 new C–F contact at a bonding distance (1.27 Å). So this value isn't comparable with an intact ion's.", "ωB97M-V": 12.78, "PBE0-D3(BJ)": 12.63, "r²SCAN-D4": 12.59, "B2GP-PLYP-D3(BJ)": 12.73, "CCSD(T)": 12.96}, {"member": "e⁻ + CF3OCF=CF2 → CF2OCFCF2⁺ + F + 2 e⁻", "note": "It's within the check.", "ωB97M-V": 13.41, "PBE0-D3(BJ)": 13.25, "r²SCAN-D4": 13.25, "B2GP-PLYP-D3(BJ)": 13.35, "CCSD(T)": 13.53}, {"member": "e⁻ + CF3OCF=CF2 → CF3OCCF2⁺ + F + 2 e⁻", "note": "It's within the check.", "ωB97M-V": 14.14, "PBE0-D3(BJ)": 14.09, "r²SCAN-D4": 14.0, "B2GP-PLYP-D3(BJ)": 14.11}, {"member": "e⁻ + CF3OCF=CF2 → CF3OCFCF⁺ + F + 2 e⁻", "note": "It's within the check. The singlet of CF3OCFCF⁺ lies too close to its triplet to be sure of its spin.", "ωB97M-V": 14.95, "PBE0-D3(BJ)": 14.73, "r²SCAN-D4": 14.53, "B2GP-PLYP-D3(BJ)": 14.86, "CCSD(T)": 15.08}]}, {"quantity": "the threshold at 0 K of dissociative attachment, with the electron on what remains, in eV", "methods_and_checks": ["A threshold is the least energy that an electron has to bring for the parts at rest, with no barrier or resonance calculated, and a negative one means that the step gives out energy. Single points in PySCF, in a triple-zeta basis with diffuse functions (quadruple zeta for CCSD(T)), on ωB97X-D3(BJ) structures, with a shared spin–orbit shift and, unless the value is vertical, zero-point energy. A member may never have been made. Each ion has the lowest form that any start reached. Other isomers weren't searched for, and may lie lower. Thresholds of attachment aren't checked against measurements."], "members": [{"member": "e⁻ + C2HF3 → CF2=CH⁻ + F", "ωB97M-V": 3.23, "PBE0-D3(BJ)": 3.32, "r²SCAN-D4": 3.27, "B2GP-PLYP-D3(BJ)": 3.2, "CCSD(T)": 3.18}, {"member": "e⁻ + C2HF3 → CHF=CF⁻ + F", "ωB97M-V": 3.46, "PBE0-D3(BJ)": 3.59, "r²SCAN-D4": 3.56, "B2GP-PLYP-D3(BJ)": 3.44, "CCSD(T)": 3.41}, {"member": "e⁻ + C2F4 → C2F3⁻ + F", "ωB97M-V": 3.07, "PBE0-D3(BJ)": 3.23, "r²SCAN-D4": 3.2, "B2GP-PLYP-D3(BJ)": 3.05, "CCSD(T)": 3.03}, {"member": "e⁻ + C2F3Cl → CF2CCl⁻ + F", "ωB97M-V": 2.62, "PBE0-D3(BJ)": 2.72, "r²SCAN-D4": 2.7, "B2GP-PLYP-D3(BJ)": 2.58, "CCSD(T)": 2.55}, {"member": "e⁻ + C2F3Cl → CFClCF⁻ + F", "ωB97M-V": 2.92, "PBE0-D3(BJ)": 3.03, "r²SCAN-D4": 2.99, "B2GP-PLYP-D3(BJ)": 2.89, "CCSD(T)": 2.86}, {"member": "e⁻ + C2F3Br → CF2CBr⁻ + F", "ωB97M-V": 2.47, "PBE0-D3(BJ)": 2.56, "r²SCAN-D4": 2.53, "B2GP-PLYP-D3(BJ)": 2.42, "CCSD(T)": 2.38}, {"member": "e⁻ + C2F3Br → CFBrCF⁻ + F", "ωB97M-V": 2.83, "PBE0-D3(BJ)": 2.91, "r²SCAN-D4": 2.85, "B2GP-PLYP-D3(BJ)": 2.78, "CCSD(T)": 2.76}, {"member": "e⁻ + C2F3I → CF2CI⁻ + F", "ωB97M-V": 2.33, "PBE0-D3(BJ)": 2.39, "r²SCAN-D4": 2.35, "B2GP-PLYP-D3(BJ)": 2.27, "CCSD(T)": 2.23}, {"member": "e⁻ + C2F3I → CFICF⁻ + F", "ωB97M-V": 2.75, "PBE0-D3(BJ)": 2.79, "r²SCAN-D4": 2.71, "B2GP-PLYP-D3(BJ)": 2.69, "CCSD(T)": 2.66}, {"member": "e⁻ + C3F6 → CF2CFCF2⁻ + F", "ωB97M-V": 3.61, "PBE0-D3(BJ)": 3.64, "r²SCAN-D4": 3.64, "B2GP-PLYP-D3(BJ)": 3.57, "CCSD(T)": 3.61}, {"member": "e⁻ + C3F6 → CF3CCF2⁻ + F", "ωB97M-V": 2.11, "PBE0-D3(BJ)": 2.2, "r²SCAN-D4": 2.15, "B2GP-PLYP-D3(BJ)": 2.06, "CCSD(T)": 2.08}, {"member": "e⁻ + C3F6 → CF3CFCF⁻ + F", "ωB97M-V": 2.63, "PBE0-D3(BJ)": 2.78, "r²SCAN-D4": 2.76, "B2GP-PLYP-D3(BJ)": 2.62, "CCSD(T)": 2.61}, {"member": "e⁻ + CF3OCF=CF2 → CF2OCFCF2⁻ + F", "ωB97M-V": 3.25, "PBE0-D3(BJ)": 3.36, "r²SCAN-D4": 3.34, "B2GP-PLYP-D3(BJ)": 3.22, "CCSD(T)": 3.24}, {"member": "e⁻ + CF3OCF=CF2 → CF3OCCF2⁻ + F", "ωB97M-V": 2.48, "PBE0-D3(BJ)": 2.61, "r²SCAN-D4": 2.59, "B2GP-PLYP-D3(BJ)": 2.44, "CCSD(T)": 2.42}, {"member": "e⁻ + CF3OCF=CF2 → CF3OCFCF⁻ + F", "ωB97M-V": 2.79, "PBE0-D3(BJ)": 2.95, "r²SCAN-D4": 2.93, "B2GP-PLYP-D3(BJ)": 2.78, "CCSD(T)": 2.76}], "agreement": {"margin": 0.05, "all methods": {"on_each_member's_sign": {"agree": 15, "disagree": 0}, "on_each_pair's_order": {"agree": 97, "disagree": 0, "too_close_to_tell": 8}}, "PBE0-D3(BJ) against ωB97M-V": {"on_each_member's_sign": {"agree": 15, "disagree": 0}, "on_each_pair's_order": {"agree": 98, "disagree": 0, "too_close_to_tell": 7}, "mean_difference": 0.102, "mean_absolute_difference_as_percent_of_the_mean_size": 3.6, "mean_absolute_difference_in_changes_between_members_as_percent_of_their_mean_size": 9.4}, "r²SCAN-D4 against ωB97M-V": {"on_each_member's_sign": {"agree": 15, "disagree": 0}, "on_each_pair's_order": {"agree": 98, "disagree": 0, "too_close_to_tell": 7}, "mean_difference": 0.068, "mean_absolute_difference_as_percent_of_the_mean_size": 2.6, "mean_absolute_difference_in_changes_between_members_as_percent_of_their_mean_size": 11.8}, "B2GP-PLYP-D3(BJ) against ωB97M-V": {"on_each_member's_sign": {"agree": 15, "disagree": 0}, "on_each_pair's_order": {"agree": 100, "disagree": 0, "too_close_to_tell": 5}, "mean_difference": -0.036, "mean_absolute_difference_as_percent_of_the_mean_size": 1.3, "mean_absolute_difference_in_changes_between_members_as_percent_of_their_mean_size": 3.9}, "CCSD(T) against ωB97M-V": {"on_each_member's_sign": {"agree": 15, "disagree": 0}, "on_each_pair's_order": {"agree": 99, "disagree": 0, "too_close_to_tell": 6}, "mean_difference": -0.0513, "mean_absolute_difference_as_percent_of_the_mean_size": 1.8, "mean_absolute_difference_in_changes_between_members_as_percent_of_their_mean_size": 7.1}}}]}